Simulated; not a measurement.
{"property": "core-level binding energies and their shifts (XPS)", "surface": "β-Si₃N₄(0001) with 6.0 NH₂ and 6.0 NH per nm²", "species": "What this step leaves on the surface.", "step": "Co-reactant's ligand exchange, on β-Si₃N₄(0001) with 6.0 NH₂ and 6.0 NH per nm²: first SiH(NMe₂)₃ binds at N–H and loses NMe₂ as HNMe₂; and in this step N₂H₄ replaces the grafted group's NMe₂ with NHNH₂, releasing HNMe₂", "equation": "N–SiH(NMe₂)₂* + N₂H₄ → N–SiH(NMe₂)(NHNH₂)* + HNMe₂", "notation": "A star marks what is bound to the surface. The atoms before a grafted atom count the surface's hydrogens that its ligands have taken, and it may be bonded to more. NMe₂ is dimethylamido.", "molecules": ["SiH(NMe₂)₃, tris(dimethylamino)silane (3DMAS)", "N₂H₄, hydrazine", "HNMe₂, dimethylamine"], "structure_from": "r²SCAN+rVV10 in our DFT code relaxed it, after a search with a learned potential. In that functional the step's energy is -0.04 eV, where a negative one is downhill. That doesn't show that the step occurs, and the product may have lower forms.", "series": ["Core levels after a step on several surfaces: first SiH(NMe₂)₃ binds at X–H and loses NMe₂ as HNMe₂; and in this step N₂H₄ replaces the grafted group's NMe₂ with NHNH₂, releasing HNMe₂, changing the surface", "Core levels after a step on β-Si₃N₄(0001) with 6.0 NH₂ and 6.0 NH per nm²: first SiHL₃ binds at N–H and loses L as HL; and in this step N₂H₄ replaces the grafted group's L with NHNH₂, releasing HL, changing the ligand L", "Core levels after a step on β-Si₃N₄(0001) with 6.0 NH₂ and 6.0 NH per nm²: first SiH(NMe₂)₃ binds at N–H and loses NMe₂ as HNMe₂; and in this step HY replaces the grafted group's NMe₂ with Y, releasing HNMe₂, changing the molecule HY"], "slab": "The slab was cut from the bulk crystal, with five atomic planes. Its lowest layers are held at the bulk's places, and their cut bonds are capped with H. Its top was annealed with the learned potential PET-MAD-S 1.6, and r²SCAN+rVV10 then chose among several forms. Here its cell has 46 Si, 72 N, 54 H and 2 C in all, on 1.50 nm², which makes 0.67 of the added species per nm². The crystal's own narrow channels run straight through the slab, to its held back.", "definition": "A binding energy is the energy that takes one electron out of that atom's core shell, with the other electrons relaxed and the nuclei held, as in the main line of an X-ray photoelectron spectrum (XPS). It counts from the clean face's vacuum level, with the substrate's own lines held where they are on the clean face, as spectra are aligned in practice. A measured spectrum counts from the sample's Fermi level, and so lies several eV lower, so it's the distances between the lines here, the substrate's included, that compare with one. A shift is this line less the other, so that a positive one is a higher binding energy. Its initial-state part is the change in the depth of the shell's Kohn–Sham level without a hole, and its final-state part is the rest, which is negative where the hole is better screened. Satellites, multiplets and vibrations are left out.", "method": "Plane-wave PAW DFT in VASP 6.6.1, in r²SCAN, HSE06 and PBEsol, all on that one structure, with a cutoff of 450 eV, real-space projectors, Gaussian smearing of 0.05 eV, the Γ point, and the Coulomb kernel cut off across the vacuum. The PAW files are Si_GW, N_GW, H and C. Each energy is the difference of two self-consistent total energies, with and without the hole (ΔSCF). The hole is spherical and has no spin, and the rest of the core is frozen. The runs have no spin. The electron leaves the slab. Our own classical correction turns the thin slab, with a hole in every cell, into a thick solid with one hole. It treats the hole as a charge in a layered dielectric (after Komsa and Pasquarello, Phys. Rev. Lett. 110, 095505, 2013), whose permittivity is the slab's own answer to a field in r²SCAN. With a hole the bands' fillings are held, with few or no empty bands, so VASP's warnings of too few bands and of their order are expected. The energy is minimised until a step gains under 3 meV, or for at most 16 steps (twice, if those still gain over 30), in PBEsol from the ground state's orbitals, and then in each other functional from the last one's. That aims at the state which grows out of the ground state, though where the hole pulls an empty level down, electrons can drift into it. Charges are Bader's, from critic2, and count the hole's own. They're only a rough guide to a shift, since a hole makes its atom's basin swell, and the border between two atoms of one element moves easily. So a species' gain of Bader electrons overstates what the hole draws from the slab, most of all where its atom is bonded to the surface. A bond here is a distance within about 0.4 Å of the sum of two covalent radii. For H that is 0.3 Å, so a line's fragment may be named without an H that bridges to the surface.", "scale": "The calculation gives only differences, so each functional is made to match one measured line of each element, which no shift depends on: Si 2p3/2 at 107.1 eV in SiH4 gas (our estimate from the 107.3 eV that Ozaki et al., 2016 give for Si 2p, which we take for the doublet's centre); N 1s at 405.52 eV in NH3 gas (as given by Jana and Herbert, 2023); C 1s at 290.84 eV in CH4 gas (as given by Wang and Chong, 2025).", "known_errors": "Our lab check was on OH, water and small molecules on oxides, half of them on TiO₂. r²SCAN missed 14 measured shifts between two lines of one element in one sample by 0.30 eV on average, or 11% of their mean size (HSE06 by 0.31 eV and PBEsol by 0.29 eV), and by 1.1 at most, and had the right sign in 14 of the 14 of 0.2 eV or more. It missed 4 distances between lines of unlike elements by 0.34 eV on average, or 0.16% (HSE06 by 0.26 eV and PBEsol by 0.53 eV), and by 0.5 at most. That met our own marks. It had no case like this one, with such a species on this sort of substrate, so these values' errors may be larger. On the molecules by which we chose the PAW files, r²SCAN's shifts differed on average from those of all-electron PySCF, whose whole core relaxes, by 0.18 eV for Si (7%; 6 molecules; 0.11 eV in the final-state part alone), 0.04 eV for N (1%; 8 molecules; 0.02 eV in the final-state part alone) and 0.05 eV for C (1%; 10 molecules; 0.03 eV in the final-state part alone). In tests on a few insulators and semiconductors, a line moved by 0.03 eV on average and 0.16 at most with the holes twice as far apart, at the same coverage (21 holes, in PBEsol); by 0.03 eV on average and 0.10 at most with a thicker slab (9 holes, in PBEsol); by 0.01 eV on average and 0.08 at most with a finer k-mesh (15 holes, in PBEsol); by 0.03 eV on average and 0.13 at most with a cutoff of 600 eV and exact projectors (9 holes, in r²SCAN). Between our thin slabs of one compound, the distance of the substrate's own lines from each other varies by up to about 0.4 eV (0.7 in SrTiO₃). No shift of a surface species from a free molecule was checked against measurements, and such a one also has the error of the face's vacuum level. The lines are for this coverage, and include the field of the species in the other cells. In three PBEsol tests outside metals, a quarter of the coverage moved a line by 0.14 to 0.37 eV, or 14 to 27% of the species' change to the vacuum level. A line also depends on its structure: bonds 0.02 Å shorter moved one molecule's Hf 4f by 0.22 eV.", "substrate": {"about": "Its own lines are of a hole on one atom near the clean slab's middle, which is only 4 Å under its outermost atoms, moved by their initial-state shifts to the mean of that element's atoms there.", "binding_energy_eV": {"Si 2p3/2": {"r²SCAN": 104.67, "HSE06": 104.68, "PBEsol": 104.55}, "N 1s": {"r²SCAN": 400.42, "HSE06": 400.44, "PBEsol": 400.55}}, "standard_deviation_of_those_atoms'_levels_in_r²SCAN_eV": {"Si": 0.05, "N": 0.1}, "electronic_permittivity_in_the_slab's_middle_in_r²SCAN": 4.1, "change_of_the_vacuum_level_from_the_clean_face's_in_r²SCAN_eV": 0.27}, "lines": [{"line": "Si 2p3/2", "atom": "Si1", "which_is": "Si in C2H10N3Si, bonded to H and 2 N, and to N of the surface", "atoms_like_it_with_itself": 1, "bond_lengths_ang": {"H": [1.49], "N": [1.72, 1.73], "surface N": [1.7]}, "height_over_the_clean_face's_outermost_heavy_atom_ang": 1.6, "binding_energy_eV": {"r²SCAN": 105.01, "HSE06": 105.05, "PBEsol": 104.9}, "shifts": [{"from": "the substrate's own line", "eV": {"r²SCAN": 0.34, "HSE06": 0.37, "PBEsol": 0.35}, "initial-state_part_in_r²SCAN_eV": -0.11, "final-state_part_in_r²SCAN_eV": 0.45}, {"from": "free SiH(NMe2)3's Si bonded to H and 3 N", "eV": {"r²SCAN": -1.15, "HSE06": -1.15, "PBEsol": -1.19}, "initial-state_part_in_r²SCAN_eV": -0.25, "final-state_part_in_r²SCAN_eV": -0.9}], "in_r²SCAN": {"bader_charge_without_and_with_the_hole_e": [2.98, 2.77], "species'_gain_of_bader_electrons_with_the_hole": 0.32, "correction_for_the_hole's_images_already_included_eV": 2.34}}, {"line": "N 1s", "atom": "N2", "which_is": "N in C2H10N3Si, bonded to 2 H and N", "atoms_like_it_with_itself": 1, "bond_lengths_ang": {"H": [1.02, 1.02], "N": [1.44]}, "hydrogen_bonds": ["donated to N, 2.27 Å from the H"], "height_over_the_clean_face's_outermost_heavy_atom_ang": 2.0, "binding_energy_eV": {"r²SCAN": 403.53, "HSE06": 403.58, "PBEsol": 403.48}, "shifts": [{"from": "the substrate's own line", "eV": {"r²SCAN": 3.11, "HSE06": 3.14, "PBEsol": 2.93}, "initial-state_part_in_r²SCAN_eV": 1.84, "final-state_part_in_r²SCAN_eV": 1.27}, {"from": "free N2H4's N bonded to 2 H and N", "eV": {"r²SCAN": -2.43, "HSE06": -2.41, "PBEsol": -2.53}, "initial-state_part_in_r²SCAN_eV": -0.67, "final-state_part_in_r²SCAN_eV": -1.76}], "in_r²SCAN": {"bader_charge_without_and_with_the_hole_e": [-0.81, -0.91], "species'_gain_of_bader_electrons_with_the_hole": 0.13, "correction_for_the_hole's_images_already_included_eV": 2.37}}, {"line": "C 1s", "atom": "C3", "which_is": "C in C2H10N3Si, bonded to 3 H and N", "atoms_like_it_with_itself": 2, "bond_lengths_ang": {"H": [1.09, 1.1, 1.1], "N": [1.45]}, "height_over_the_clean_face's_outermost_heavy_atom_ang": 2.5, "binding_energy_eV": {"r²SCAN": 290.04, "HSE06": 290.05, "PBEsol": 289.97}, "shifts": [{"from": "free SiH(NMe2)3's C bonded to 3 H and N", "eV": {"r²SCAN": -1.09, "HSE06": -1.09, "PBEsol": -1.14}, "initial-state_part_in_r²SCAN_eV": -0.23, "final-state_part_in_r²SCAN_eV": -0.86}], "in_r²SCAN": {"bader_charge_without_and_with_the_hole_e": [0.35, -0.75], "species'_gain_of_bader_electrons_with_the_hole": 0.09, "range_of_the_like_atoms'_initial-state_shifts_from_this_one_eV": [0.0, 0.11], "correction_for_the_hole's_images_already_included_eV": 2.48}}, {"line": "N 1s", "atom": "N4", "which_is": "N in C2H10N3Si, bonded to 2 C and Si", "atoms_like_it_with_itself": 1, "bond_lengths_ang": {"C": [1.45, 1.45], "Si": [1.72]}, "height_over_the_clean_face's_outermost_heavy_atom_ang": 2.4, "binding_energy_eV": {"r²SCAN": 402.76, "HSE06": 402.8, "PBEsol": 402.88}, "shifts": [{"from": "the substrate's own line", "eV": {"r²SCAN": 2.34, "HSE06": 2.37, "PBEsol": 2.33}, "initial-state_part_in_r²SCAN_eV": 1.5, "final-state_part_in_r²SCAN_eV": 0.84}, {"from": "free SiH(NMe2)3's N bonded to 2 C and Si", "eV": {"r²SCAN": -0.98, "HSE06": -0.99, "PBEsol": -1.03}, "initial-state_part_in_r²SCAN_eV": -0.14, "final-state_part_in_r²SCAN_eV": -0.84}], "in_r²SCAN": {"bader_charge_without_and_with_the_hole_e": [-1.57, -1.34], "species'_gain_of_bader_electrons_with_the_hole": 0.11, "correction_for_the_hole's_images_already_included_eV": 2.47}}, {"line": "N 1s", "atom": "N5", "which_is": "N in C2H10N3Si, bonded to H, N and Si", "atoms_like_it_with_itself": 1, "bond_lengths_ang": {"H": [1.01], "N": [1.44], "Si": [1.73]}, "height_over_the_clean_face's_outermost_heavy_atom_ang": 2.4, "binding_energy_eV": {"r²SCAN": 403.04, "HSE06": 403.08, "PBEsol": 403.08}, "shifts": [{"from": "the substrate's own line", "eV": {"r²SCAN": 2.62, "HSE06": 2.64, "PBEsol": 2.53}, "initial-state_part_in_r²SCAN_eV": 1.54, "final-state_part_in_r²SCAN_eV": 1.08}, {"from": "free N2H4's N bonded to 2 H and N", "eV": {"r²SCAN": -2.92, "HSE06": -2.92, "PBEsol": -2.92}, "initial-state_part_in_r²SCAN_eV": -0.97, "final-state_part_in_r²SCAN_eV": -1.95}], "in_r²SCAN": {"bader_charge_without_and_with_the_hole_e": [-1.22, -1.08], "species'_gain_of_bader_electrons_with_the_hole": 0.13, "correction_for_the_hole's_images_already_included_eV": 2.44}}, {"line": "N 1s", "atom": "N6", "which_is": "surface N bonded to H and Si, and to Si of the species", "atoms_like_it_with_itself": 1, "bond_lengths_ang": {"H": [1.02], "Si": [1.73], "species Si": [1.7]}, "hydrogen_bonds": ["donated to N, 2.06 Å from the H"], "height_over_the_clean_face's_outermost_heavy_atom_ang": 0.0, "binding_energy_eV": {"r²SCAN": 401.3, "HSE06": 401.32, "PBEsol": 401.38}, "shifts": [{"from": "the substrate's own line", "eV": {"r²SCAN": 0.88, "HSE06": 0.88, "PBEsol": 0.82}, "initial-state_part_in_r²SCAN_eV": 0.44, "final-state_part_in_r²SCAN_eV": 0.44}], "in_r²SCAN": {"bader_charge_without_and_with_the_hole_e": [-2.02, -1.59], "correction_for_the_hole's_images_already_included_eV": 2.17}}], "agreement_of_the_functionals": {"shifts_whose_sign_they_agree_on": 10, "shifts_whose_sign_they_disagree_on": 0, "their_mean_span": "0.07 eV, or 4% of the shifts' mean size"}, "clean_face's_top_atoms'_binding_energies_in_r²SCAN_eV": ["N bonded to 2 H and Si, 0.0 Å deep: 402.16", "Si bonded to 4 N, 1.4 Å deep: 104.83", "N bonded to H and 2 Si, 1.5 Å deep: 400.95", "N bonded to 3 Si, 1.2 Å deep: 400.59", "Si bonded to 4 N, 2.9 Å deep: 104.71", "N bonded to 3 Si, 2.9 Å deep: 400.64"], "structure": {"about": "In Å, with z along the outward normal. The atoms with lines are numbered, and the rest of the species and the slab's nearest atoms follow.", "cell_ang": [[13.158, 0.0, 0.0], [-6.579, 11.395, 0.0], [0.0, 0.0, 23.0]], "atoms": ["Si1 0.00 0.00 0.00", "N2 1.64 -2.12 0.46", "C3 -2.56 0.38 0.96", "N4 -1.21 0.89 0.82", "N5 0.45 -1.42 0.87", "N6 -0.44 -0.53 -1.56", "H 1.17 0.92 -0.07", "C -0.92 1.98 1.73", "H -2.67 -0.52 0.36", "H -3.31 1.11 0.64", "H -2.78 0.10 2.00", "H -1.62 2.82 1.58", "H 0.09 2.36 1.56", "H -0.99 1.68 2.78", "H 0.40 -1.42 1.88", "H 2.33 -1.45 0.09", "H 1.42 -2.74 -0.31", "H -0.63 -1.53 -1.64", "Si -0.90 0.33 -2.98", "H 1.49 2.77 -0.75", "H -3.71 -0.51 -1.49", "N 1.91 -4.57 -1.57", "H 1.52 -4.97 -0.72", "H 0.53 -3.05 -2.42", "H -1.84 2.75 -0.76", "H 1.77 -0.05 -2.36", "H 2.90 -4.39 -1.45", "H 3.68 0.23 -1.43", "H -5.09 -1.06 -0.72", "H 4.81 -0.76 -0.73", "N 4.28 -0.57 -1.57", "N -0.24 1.92 -2.82", "N 1.90 3.10 -1.61", "N -4.69 -0.74 -1.59", "N -2.60 0.54 -3.07", "N -0.25 -2.97 -3.07", "N -0.49 -0.50 -4.44", "H 3.64 -2.58 -2.38", "H -2.94 1.23 -2.39", "N 2.13 0.59 -3.07", "Si 1.46 2.16 -2.99"]}, "run_times": ["the ground state of a slab in VASP, in PBEsol and then r²SCAN and then HSE06, with its answer to a field (174 atoms): 1,350 s on 16 vCPUs (AMD EPYC).", "a core hole of a slab in VASP, in PBEsol and then r²SCAN and then HSE06, 6 runs (174 atoms): 727 to 1,357 s each on 16 vCPUs (AMD EPYC, Intel Xeon)."]}